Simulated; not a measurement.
{"step": "SiCl3N(C(CH3)(NCH3))(CH3)* → Me-amd* + SiCl3*", "abbreviations": {"Me-amd": "N,N'-dimethylacetamidinate, C4H9N2"}, "face": "δ-Ni₂Si(100)", "about": "Part of a network of reactions for the thermal atomic layer deposition of Ni2Si on itself. The slab was cut from the crystal at rev-vdW-DF2's lattice (a = 5.016, b = 3.715, c = 7.040 Å), and is 6.9 Å thick, with its lowest 44% of atoms held and Ni outermost. In rev-vdW-DF2 it had the lowest surface energy, by only 1 to 3%, of 57 endings of 9 low-index faces that aren't polar, each in its smallest cell, at chemical potentials midway between those of the film's equilibria with its two neighbouring solids. In rev-vdW-DF2's tests of this slab with Cl, CO and an adatom, a finer k-mesh than the energies' moved an energy of adsorption by up to 0.007 eV (0.5%), a wider cell (where the site was the same) by 0.009 eV (0.7%), and more held layers by 0.07 eV (5.0%), where the percentages are of those energies' mean size. The film is taken to be this form of the crystal, though it may grow in another, or be amorphous.", "method": "Plane-wave PAW DFT in our DFT code. rev-vdW-DF2 made the structures and vibrations, from starts that learned potentials proposed, and r²SCAN+rVV10, optB88-vdW and RPBE are single points on those structures. optB88-vdW is close kin to rev-vdW-DF2, so their agreement shows little, and RPBE has no dispersion, so it binds large fragments too weakly. A star marks what is adsorbed. Each fragment is alone in its cell on a clean face, where a film that grows is crowded and rough. Energies are electronic, with no zero-point energy unless they say so. The slab is Ni72Si36, with its lowest 48 atoms held, in a cell of 1.57 nm² by 25 Å, with a dipole correction. Its k-mesh is 2×2 shifted for structures and 2×2 shifted for energies, which are extrapolated from a Gaussian smearing of 0.2 eV. Each energy had a search for lower electronic states. rev-vdW-DF2's also tested for a magnet, and the other methods have spin only where it found one. Wavenumbers are with the slab held still, so by the reduced mass the stretch of a bond to one of its atoms is too low, by up to about half where that atom is much the lighter. Reactants and products are each at their lowest found, and apart, from runs that aren't among those timed here. For a metal complex that any cycle doses, a whole silane, H2, O2, O3 and N2O, that is only among the forms in which it lands from the gas. Free molecules and solids were relaxed in rev-vdW-DF2 too, in cells and meshes of their own, and each method has one cutoff for them and the slab. Atoms count as bonded within 1.22 times the sum of their covalent radii plus 0.1 Å, and hollows of different stacking aren't told apart.", "search": "The learned potential PET-MAD began 18 scans and 40 guesses with the bonds half made, and refined the lowest. Another learned potential climbed from 32 copies of the lowest tops. DFT tried 1 of the lowest paths, and a lower one may exist. Moves between sites and conformers are taken to be faster than the step. One calculator jumped between all these structures, which is the likely cause of any warning on its trajectory's energy.", "known_errors": ["Against 15 barriers of small molecules on Ru, Rh, Ir and NiAl, derived from measurements (three are those of functionals that match molecular beams, one of them RPBE), the mean absolute error was 0.41 eV (46% of the mean size) in rev-vdW-DF2, 0.50 (55%) in r²SCAN+rVV10, 0.35 (39%) in optB88-vdW and 0.16 (18%) in RPBE. On average rev-vdW-DF2 put the 7 from the gas 0.56 eV (77%) too low, the 5 splittings on the surface 0.29 eV (31%) too low and the 3 recombinations 0.28 eV (22%) too high. In rev-vdW-DF2, 29 differences between them of over 0.2 eV (0.87 on average) were 58% off, and 86% had the right sign. So rev-vdW-DF2 missed our pass mark (0.2 eV and 25%, with differences under 50% off and 85% right in sign). RPBE met it. Trends between faces are barely tested. No measured case had a halogen, a precursor or a large ligand, or was on Mo or a silicide.", "A random 162 steps were searched again on PET-MAD alone, about three times as hard and from another seed. In rev-vdW-DF2 its top was over 0.1 eV lower (about 14% of a typical barrier) in 24, and that much higher in 11. Only 10 of the lower ones were converged saddles that lead to the products, and those were at most 0.5 eV lower.", "As a test of the program alone, VASP made r²SCAN+rVV10 single points on the same structures for 1099 steps of smaller fragments without spin. Its barriers differed from our DFT code's by a mean 0.004 eV (0.6% of their mean size), and by at most 0.03."], "outcome": "The top is a saddle that was converged on DFT's forces, with a negative curvature along its mode. DFT relaxations from its two sides gave the structures before and after it. Those could stop at 0.05 eV/Å, so either may be a shelf and no true minimum. It's the highest point of a path of several stages, not all of which DFT followed.", "in_rev-vdW-DF2": {"apart": {"SiCl3N(C(CH3)(NCH3))(CH3)*": "N to 1 Ni; Cl to 1 Ni", "Me-amd*": "N to 1 Ni; N to 1 Si", "SiCl3*": "Si to 2 Ni; Cl to 1 Ni"}, "along_the_path": {"before": {"eV_against_the_top_on_the_structures_mesh": -0.23, "parting_N11–Si16_Å": 1.93, "bonded": "N to 1 Ni (×2); Si to 1 Ni; Cl to 1 Ni"}, "top": {"eV_against_the_top_on_the_structures_mesh": 0.0, "parting_N11–Si16_Å": 2.81, "bonded": "N to 1 Ni (×2); Si to 2 Ni; Cl to 1 Ni"}, "after": {"eV_against_the_top_on_the_structures_mesh": -0.8, "parting_N11–Si16_Å": 3.03, "bonded": "N to 1 Ni (×2); Si to 3 Ni and 1 Si; Cl to 2 Ni"}}, "at_the_top": {"bonds_to_the_slab_Å": {"N5–Ni(s)": [1.94], "N11–Ni(s)": [1.99], "Si16–Ni(s)": [2.29, 2.85], "Cl17–Ni(s)": [2.24]}, "own_bonds_Å": {"C1–N5": 1.46, "N5–C6": 1.35, "C6–C7": 1.5, "C6–N11": 1.35, "N11–C12": 1.47, "Si16–Cl17": 2.23, "Si16–Cl18": 2.1, "Si16–Cl19": 2.1}, "bader_charge_e": -0.56, "bader_charges_e": {"C1": 0.33, "N5": -1.06, "C6": 0.95, "C7": 0.0, "N11": -1.07, "C12": 0.3, "Si16": 1.91, "Cl17": -0.64, "Cl18": -0.72, "Cl19": -0.71}, "work_function_eV": {"clean": 4.96, "with_it": 4.98}, "d_band_centre_of_the_bonded_atoms_when_clean_eV": -1.34, "largest_move_of_a_slab_atom_Å": 0.38, "wavenumbers_cm-1": "28i 26 46 62 92 108 132 150 156 163 174 179 203 213 215 223 257 259 287 305 343 360 378 455 463 492 574 608 801 922 995 1015 1042 1065 1065 1115 1139 1313 1331 1358 1390 1397 1399 1405 1415 1429 1435 1441 2837 2866 2927 2942 2949 2973 3008 3022 3068", "structure_Å": "C1 0.00 0.00 2.62; H2 -0.24 0.05 3.69; H3 1.08 -0.16 2.51; H4 -0.51 -0.88 2.19; N5 -0.35 1.25 1.95; C6 -1.63 1.67 2.00; C7 -2.73 0.69 2.31; H8 -2.61 -0.24 1.74; H9 -2.67 0.43 3.38; H10 -3.72 1.12 2.13; N11 -1.91 2.98 1.80; C12 -0.83 3.91 2.12; H13 -1.18 4.94 1.97; H14 -0.54 3.78 3.18; H15 0.09 3.77 1.51; Si16 -4.35 4.35 2.06; Cl17 -6.42 5.17 2.27; Cl18 -3.37 6.04 2.83; Cl19 -4.58 3.07 3.70; Ni(s) 0.14 1.39 0.08; Ni(s) -3.18 3.42 0.32; Ni(s) -6.12 5.32 0.05"}}, "notes": ["SiCl3N(C(CH3)(NCH3))(CH3)* is taken as it lands from the gas, with no full bond from its Si to the slab. A form with one may be much lower, and may be the one in which it lands on another face.", "Whatever has over nine atoms other than H is in a wider cell than the rest. Each energy is taken against its own cell's clean slab.", "Past the top further bonds part, to give Me-amd* + SiCl2* + Cl*, so the path doesn't end at the equation's products, and any backward rate follows only from detailed balance.", "In RPBE the reactant lies above the free molecule at this structure, so that method's rates here mean little."], "run_times": ["a search for a fragment's poses with the learned potential PET-MAD (127 atoms): 1,246 s on 16 vCPUs (AMD EPYC).", "a search for a step's saddles with the learned potential PET-MAD (127 atoms): 2,294 s on 16 vCPUs (AMD EPYC).", "rev-vdW-DF2 search for a saddle and its ends in our DFT code, with the learned potential PET-MAD choosing the steps (127 atoms): 1,345 s on 16 vCPUs (AMD EPYC).", "rev-vdW-DF2 relaxation of a slab in our DFT code (108 atoms): 70 s on 16 vCPUs (AMD EPYC).", "rev-vdW-DF2 single point on a slab in our DFT code, with a search for lower electronic states, 3 runs (108 to 127 atoms): 65 to 739 s each on 16 vCPUs (AMD EPYC).", "r²SCAN+rVV10 single point on a slab in our DFT code, with a search for lower electronic states, 2 runs (108 to 127 atoms): 262 to 272 s each on 16 vCPUs (AMD EPYC).", "optB88-vdW single point on a slab in our DFT code, with a search for lower electronic states, 2 runs (108 to 127 atoms): 65 to 76 s each on 16 vCPUs (AMD EPYC).", "RPBE single point on a slab in our DFT code, with a search for lower electronic states, 2 runs (108 to 127 atoms): 70 to 74 s each on 16 vCPUs (AMD EPYC, Intel Xeon).", "searches for saddles and their ends with a learned potential, and not DFT (127 atoms): 30 s on one shared H100.", "rev-vdW-DF2 force constants of an adsorbate by finite differences in our DFT code, 4 runs (127 atoms): 851 to 2,723 s each on 16 vCPUs (AMD EPYC, Intel Xeon)."]}